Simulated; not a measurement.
{"formula": "Zr4AsTe5", "space_group": "C2/m", "property": "plasma frequency and Fermi velocity", "method": {"name": "r²SCAN+rVV10", "program": "The DFT code and BoltzTraP2 26.3.1", "known_error": "In our tests on 28 metals, its plasma frequencies missed the measured ones by 13% in the median and were mostly too high, most of all in the magnets Fe and FeSn, at 1.7 and 2.6 times the measured."}, "notes": ["BoltzTraP2 interpolated the bands from 15552 irreducible k-points. The sums over the Fermi surface are at 300 K, without spin–orbit coupling. The plasma frequency is Drude's, unscreened. All electrons are taken to have one mean free path λ, which isn't calculated. Correlations that make electrons heavier are left out."], "structure": {"cell": {"a": 17.532, "b": 3.929, "c": 8.088, "beta": 102.14}, "sites": [["Zr", "4i", 0.1544, 0, 0.0733], ["Zr", "4i", 0.4998, 0, 0.2256], ["As", "2a", 0, 0, 0], ["Te", "2c", 0, 0, 0.5], ["Te", "4i", 0.329, 0, 0.1854], ["Te", "4i", 0.3334, 0, 0.6611]], "relaxed_in": "r²SCAN+rVV10", "starting_structure": "a calculated one from the Alexandria database"}, "values": {"plasma_frequency_eV": 2.33, "rms_fermi_velocity_1e5_m_per_s": 4.03, "resistivity_times_mean_free_path_1e-16_ohm_m2": 38.9, "lowest_plasma_frequency_eV": 1.21, "highest_plasma_frequency_eV": 3.23, "resistivity_times_mean_free_path_along_best_axis_1e-16_ohm_m2": 20.9, "resistivity_times_mean_free_path_along_worst_axis_1e-16_ohm_m2": 137}, "ground_state": {"method": "r²SCAN+rVV10", "program": "dft", "energy_above_hull_meV_per_atom": 23, "magnetic_order": "none"}, "notes_on_the_results": {"notes": ["The plasma frequency is 3.23 eV along b, 2.10 along a and 1.21 normal to the ab plane, with a root mean square of 2.33. On their own k-mesh, these sums have 0.35 states per eV and atom at the Fermi level.", "The resistivity times λ is 20.9 × 10⁻¹⁶ Ω m² along b, 45.6 along a and 137 normal to the ab plane, with a harmonic mean of 38.9."]}, "run_times": {"this_property": ["r²SCAN+rVV10 single point with band energies, 22 runs (10 atoms, 200 k-points): from 13 s (bands at 82 k-points) to 62 s (bands at 1,728 k-points) on 16 vCPUs (AMD EPYC), summing to 14 min.", "BoltzTraP2, band interpolation and Boltzmann transport, 4 runs (10 atoms, 6 bands): from 3 s (82 irreducible k-points) to 18 s (1,796 irreducible k-points) on 4 vCPUs (AMD EPYC), summing to 28 s.", "BoltzTraP2, band interpolation and Boltzmann transport, 2 runs (10 atoms, 6 bands): 59 s (4,730 irreducible k-points) and 13 min (15,552 irreducible k-points) on 32 vCPUs.", "Together these used 11 vCPU-hours."]}}